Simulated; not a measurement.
{"formula": "LiScSiO4", "space_group": "Pnma", "property": "surface energy and band edges", "of": {"face": "(1 1 0)", "terminations": ["O, with Sc at 0.54 Å, half a plane of Li at 0.67 Å and SiO at 1.47 Å beneath it as cut", "O, with Sc at 0.54 Å, half a plane of Li at 0.67 Å and SiO at 1.47 Å beneath it as cut"]}, "method": {"name": "r²SCAN on a slab", "program": "dft"}, "notes": ["The cut isn't flat, but goes round some atoms.", "The cut breaks 10.4 Li–O (2.14 to 2.23 Å) and 10.4 Sc–O (2.06 to 2.09 Å) bonds per nm², for the two new faces together.", "The slab's two sides end in the same planes, but their atoms may lie differently, so its energy and stress are their means, and any pair of numbers has one for each.", "The slab is bare and stoichiometric. A learned potential (PET-OMat) chose its cut.", "The remaining notes are on the crystal's structure and ground state.", "The gap in r²SCAN is typically 20 to 30% too narrow, by our tests."], "caution": "Some of these results are doubtful; see the notes after them.", "structure": {"cell": {"a": 10.414, "b": 5.97, "c": 4.807}, "sites": [["Li", "4a", 0, 0, 0], ["Sc", "4c", 0.2256, 0.25, 0.4924], ["Si", "4c", 0.4094, 0.25, 0.9314], ["O", "4c", 0.0528, 0.25, 0.699], ["O", "4c", 0.4004, 0.25, 0.2646], ["O", "8d", 0.1679, 0.5393, 0.2824]], "relaxed_in": "r²SCAN", "starting_structure": "a measured one from the Crystallography Open Database", "slab": {"atoms": 84, "thickness_A": 15.5, "surface_cell": {"a": 4.81, "b": 12.0, "gamma": 90.0}}}, "values": {"mean_surface_energy_J_per_m2": null, "ionisation_energy_eV": null, "electron_affinity_eV": null}, "ground_state": {"method": "r²SCAN", "program": "dft", "energy_above_hull_meV_per_atom": 0, "magnetic_order": "none"}, "notes_on_the_results": {"notes": ["As cut, the slab has an electric field inside, from a polar cut or from charge that passes between its sides, and it wasn't relaxed. Another termination of this face needn't have one. Such a field tilts a slab's levels, and makes its energy depend on its thickness. So its figures are unreliable, and none is given as a value."], "on_the_method": {"known_error": "None applies, since it gives no value."}}, "run_times": {"this_property": ["The learned potential PET-OMat, first guess at the structure, which DFT may not use (28 atoms): 15 s on 4 vCPUs (AMD EPYC).", "The learned potential PET-OMat, screening and relaxations of candidate slabs, 4 runs: from 3.4 min (at most 128 atoms, 1 face) to 15 min (at most 128 atoms, 12 faces) on 16 vCPUs (AMD EPYC), summing to 31 min.", "r²SCAN relaxation in a fixed cell, 5 runs (cell with vacuum): from 9 s (28 atoms, 12 k-points, 6 steps) to 73 s (56 atoms, 8 k-points, 22 steps) on 16 vCPUs (AMD EPYC), summing to 2.6 min.", "r²SCAN single point, 6 runs (cell with vacuum): from 12 s (56 atoms, 6 k-points) to 51 s (84 atoms, 10 k-points) on 16 vCPUs, summing to 2.4 min.", "r²SCAN single point, 5 runs (28 atoms): from 12 s (60 k-points) to 25 s (20 k-points, cell with vacuum) on 4 vCPUs (AMD EPYC), summing to 82 s.", "r²SCAN single point with band energies, 2 runs (cell with vacuum): 40 s (84 atoms, 10 k-points, bands at 18 k-points) and 43 s (56 atoms, 20 k-points, bands at 28 k-points) on 16 vCPUs.", "r²SCAN single point with band energies, 2 runs (28 atoms, bands at 1 k-point): 13 s (16 k-points) and 15 s (30 k-points) on 4 vCPUs (AMD EPYC).", "HSE06 single point with band energies (28 atoms, 16 k-points, bands at 1 k-point): 13 s on 16 vCPUs (AMD EPYC).", "HSE06 single point, 2 runs (cell with vacuum): 16 s (28 atoms, 9 k-points) and 74 s (56 atoms, 6 k-points) on 16 vCPUs (AMD EPYC).", "Together these used 11 vCPU-hours.", "These runs were for 4 cuts of its faces together."]}}